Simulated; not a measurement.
{"formula": "Au6GaSn", "space_group": "R-3", "property": "Mössbauer parameters", "of": {"nucleus": "119Sn"}, "method": {"name": "r²SCAN", "program": "dft", "known_error": "In our tests its isomer shifts missed 27 measured ones by 0.12 mm/s on average, and its splittings were typically a quarter off, and too large for tin(II)."}, "notes": ["The parameters are for atoms at rest. Velocities are for the γ ray of 23.87 keV. The splitting has the sign of eQVzz, for the excited level's tabulated quadrupole moment Q of −132 mb (Stone, IAEA, INDC(NDS)-0833, 2021).", "The isomer shift is against CaSnO₃ or SnO₂, from the density at the nucleus by a straight line that is fitted to the measured shifts of 27 sites. How well it ranks similar crystals hasn't been tested.", "Spin–orbit coupling is left out, which can move the gradients at and beside Au and Sn. In our tests it moved some heavy elements' by next to nothing, and Bi's in Bi₂Se₃ by over half."], "values": {"sites": {"Sn": {"isomer_shift_mm_per_s": 2.14, "quadrupole_splitting_mm_per_s": -1.16, "Vzz_1e21_V_per_m2": 14.0, "asymmetry": 0.04, "Vzz_axis": "along c"}}}, "structure": {"cell": {"a": 7.54, "c": 9.104}, "sites": [["Au", "18f", 0.0342, 0.2456, 0.2123], ["Ga", "3a", 0, 0, 0], ["Sn", "3b", 0, 0, 0.5]], "relaxed_in": "r²SCAN", "starting_structure": "a calculated one from the Alexandria database"}, "ground_state": {"method": "r²SCAN", "program": "dft", "energy_above_hull_meV_per_atom": 70, "magnetic_order": "none"}, "notes_on_the_results": {"notes": ["By Löwdin's projections, Sn's valence shell holds 1.67 s and 2.90 p electrons, of which the p orbital along the axis of Vzz holds 0.89 electrons, and the two across it 1.01 each on average. These counts move charge from anions to cations, so they compare only between sites with like neighbours, and to about 0.03 electron. In our tests an imbalance of under 0.2 electron followed the gradient poorly. In a few test crystals an s electron was worth about +3.6 mm/s of shift, and a p electron −0.4.", "The remaining notes are on the crystal's structure and ground state.", "The crystal's relaxation began in space group P-1 with 8 atoms in the primitive cell, and ended within 0.03 Å of the higher symmetry of space group R-3."]}, "run_times": {"this_property": ["r²SCAN single point with electric field gradients, 2 runs (8 atoms): 34 s (1,248 k-points) and 71 s (2,662 k-points) on 16 vCPUs (AMD EPYC).", "r²SCAN single point (8 atoms, 588 k-points): 27 s on 16 vCPUs (AMD EPYC).", "Together these used 35 vCPU-minutes."]}}